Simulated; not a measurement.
{"formula": "SrAg2MgF6", "space_group": "P2_1/c", "property": "lattice thermal conductivity", "of": {"temperature_K": 600}, "method": {"name": "the phonons' Boltzmann equation by relaxation times, with three-phonon and isotope scattering, and wave-like tunnelling between branches, on forces from r²SCAN", "program": "The DFT code and phono3py 4.13, with our own scripts for the force constants", "known_error": "In our tests near 300 K, some in PBEsol, crystals that were too anharmonic for this method or had imaginary modes came out at 0.3 to 4 times the measured value."}, "notes": ["Sr and Mg are ordered here on sites with like surroundings, over which a real sample may mix them at random. The conductivity is the ordered model's. Scattering by disorder is left out, so the disordered alloy's may be several times lower, above all where it mixes unlike masses.", "An element's sites are numbered in the order in which the structure lists them.", "Wavevectors q are in the reciprocal axes of the conventional cell.", "The remaining notes are on the crystal's structure and ground state.", "r²SCAN puts Cu's and Ag's filled d levels too high, so such a compound's gap is typically 1 to 2 eV too narrow, and can close."], "caution": "Some of these results are doubtful; see the notes after them.", "structure": {"cell": {"a": 5.778, "b": 5.971, "c": 10.028, "beta": 124.09}, "sites": [["Ag", "4e", 0.2703, 0.0556, 0.7509], ["Sr", "2a", 0, 0, 0], ["Mg", "2d", 0.5, 0, 0.5], ["F", "4e", 0.1578, 0.0559, 0.2779], ["F", "4e", 0.2839, 0.6774, 0.0599], ["F", "4e", 0.4027, 0.2238, 0.0712]], "relaxed_in": "r²SCAN", "starting_structure": "a calculated one from the Alexandria database"}, "values": {"conductivity_W_per_m_K": null}, "ground_state": {"method": "r²SCAN", "program": "dft", "energy_above_hull_meV_per_atom": 65, "magnetic_order": "none"}, "notes_on_the_results": {"notes": ["The conductivity isn't settled, since the fitted force constants give imaginary phonons, among them one of 12i cm⁻¹ at q = (1/2, 0, 0) (in the Brillouin zone of P2_1/c), with 40% of its kinetic energy on Ag, 38% on F (13% on F1 and 12% on F2) and 22% on Sr, so the crystal may be unstable at 0 K in this method, though the error from the fit or the k-points can be as large in a soft mode.", "With the imaginary modes simply left out, phono3py gives 0.69 W/(m K) at 600 K, as a mean over directions, with principal values from 0.67 to 0.71. That is by relaxation times and tunnelling, and without four-phonon scattering. It may be far off, and counts as no value. In our test in DFT, five real crystals with modes of up to 110i cm⁻¹ came out at 0.3 to 1.9 times their measured conductivities.", "Its harmonic spectrum, by frozen waves, leaves it unsettled whether any mode is imaginary. The lowest came out at 7i cm⁻¹ at q = (1/2, 0, 0)."]}, "run_times": {"this_property": ["Drawing of randomly displaced supercells: 2 s on 4 vCPUs (Intel Xeon).", "r²SCAN single point, 64 runs: from 7 s (80 atoms, 4 k-points) to 30 s (100 atoms, 2×2×2 k-mesh) on 16 vCPUs, summing to 14 min.", "r²SCAN single point, 10 runs: from 20 s to 29 s (both of those: 60 atoms, 4 k-points) on 4 vCPUs (Intel Xeon), summing to 4.0 min.", "r²SCAN DFPT permittivity and Born charges with their ground state (20 atoms, 60 k-points, further k-points of its own for the field's response): 38 s on 16 vCPUs (AMD EPYC).", "phono3py, harmonic phonons, after a fit of force constants to given forces (20 atoms, 315 q-points): 1.9 min on 16 vCPUs (AMD EPYC).", "phono3py, phonon Boltzmann transport by relaxation times with three-phonon scattering, after a fit of force constants to given forces (20 atoms, 315 q-points): 3.9 min on 16 vCPUs (AMD EPYC).", "Together these used 5.8 vCPU-hours."]}}